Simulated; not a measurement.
{"formula": "RbAg2AsO4", "space_group": "I-42m", "property": "band gap", "method": {"name": "HSE06, without phonons or spin–orbit coupling, but for the values that name the coupling", "program": "dft", "known_error": "In our tests on 80 compounds of Cu or Ag, HSE06 missed the measured gap by 0.35 eV on average, and was usually too narrow."}, "notes": ["Coordinates of k are in the reciprocal axes of the conventional cell."], "values": {"band_gap_eV": 2.07, "gap_type": "indirect", "valence_top_at": "zone-boundary point k = (0, 0, 1)", "conduction_bottom_at": "Γ", "least_direct_gap_eV": 2.83, "least_direct_gap_at": "Γ", "band_gap_with_spin_orbit_eV": 2.06}, "structure": {"cell": {"a": 5.907, "c": 7.3}, "sites": [["Rb", "2a", 0, 0, 0], ["Ag", "4d", 0, 0.5, 0.25], ["As", "2b", 0, 0, 0.5], ["O", "8i", 0.1675, 0.1675, 0.3671]], "relaxed_in": "r²SCAN", "starting_structure": "a calculated one, made by putting other elements into a structure from the Materials Project or the Crystallography Open Database and relaxing it with the learned potential PET-OMat"}, "ground_state": {"method": "r²SCAN", "program": "dft", "energy_above_hull_meV_per_atom": 0, "band_gap_eV": 0.91, "magnetic_order": "none"}, "notes_on_the_results": {"notes": ["The gap with spin–orbit coupling is HSE06's, less the 0.01 eV that the coupling takes from the gap in r²SCAN on this structure."]}, "run_times": {"this_property": ["HSE06 single point with band energies (8 atoms, 5×5×5 k-mesh, bands at 4 k-points): 31 s on 16 vCPUs (AMD EPYC).", "r²SCAN+SOC single point with band energies (8 atoms, 5×5×5 k-mesh, with a search for the band edges over many further k-points): 13 s on 16 vCPUs (AMD EPYC).", "Together these used 12 vCPU-minutes.", "Of these, the runs added for a study of the band edges with spin–orbit coupling (methods run: r²SCAN+SOC) used 3.5 vCPU-minutes.", "A calculation may also rest on runs that weren't added for it."]}}